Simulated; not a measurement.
{"material": "amorphous SiO₂/largely crystalline HfO₂ with an oxide layer of 75% B and 25% Sn", "family": "dipole layers between amorphous silica and largely crystalline hafnia", "design": {"dopant": "Sn", "codopant": "B", "share": 75}, "added_cations_1e14_per_cm2": {"B": 5.44, "Sn": 1.81}, "method": "Learned potentials made this structure. NEP89 quenched the two films, and PET-MAD relaxed them, and then, with every mass set to 25 u, melted the middle of the stack at 5000 K, held it at 3200 K for 4.5 ps, cooled it to 1400 K in 9 ps and then to 100 K, and relaxed it. r²SCAN at 500 eV (PAW, Γ point, dipole correction) then relaxed it for up to 12 steps, towards 0.12 eV/Å. Atoms tagged 0 stayed where the potentials put them, and those tagged 2 moved as one body. The undoped stacks' and crystalline oxides' values were calculated beforehand in the DFT code, with the same PAW files. A threshold shift is the vacuum step of a blank, which is the same stack with a layer of HfO₂, less this stack's.", "check_against_measurements": "This method missed its check: for six elements, differences between mean shifts were 0.32 V off, where 0.25 was allowed and predicting no change gives 0.44. That supports a large change's direction, and not its size. The other quantities are unchecked. No measured shift was compared for B. No measured shift was compared for Sn.", "limits": "There is no silicon channel, gate metal or fixed charge, and the layer was put at the interface by hand. The potentials have no explicit long-range electrostatics. PET-MAD's energies favour large dipoles more than r²SCAN's do, so it probably exaggerates differences between layers. The slab's free faces can set its gap. The melt's height is fixed by an assumed volume for each oxide, which the added thickness mostly repeats.", "note": "This is one small glass. Its step scatters from glass to glass by 0.6 to 1.2 V, depending on the layer, so only the mean of many is a prediction. A state's shares are as the DFT code divides it among the atoms, and another division would give other shares.", "zero_of_the_shifts": "The blank only adds HfO₂ to HfO₂, which should shift nothing, yet its vacuum step lies 0.26 ± 0.05 V from that of the stack with no layer, for an unknown cause. So the zero of these shifts is unsure by about that much, and those from the blank were mostly more negative than the measured ones. This layer's mean shift is negative from the blank and positive from the stack with no layer, so the calculation doesn't show which way it moves a threshold.", "threshold_shift_of_all_cells_V": {"mean": -0.013, "standard_error": 0.08, "cells": 111, "mean_from_the_stack_with_no_layer": 0.24}, "r2SCAN": {"vacuum_step_hafnia_less_silica_eV": -2.397, "slab_gap_eV": 3.976, "highest_filled_state_shares": {"O": 0.94, "Si": 0.0, "Hf": 0.02, "B": 0.02, "Sn": 0.02}, "lowest_empty_state_shares": {"O": 0.4, "Si": 0.0, "Hf": 0.6, "B": 0.0, "Sn": 0.0}, "threshold_shift_V": 0.452, "largest_force_left_eV_per_angstrom": 0.119, "dopants": {"B": {"effective_coordination_number": 3.3, "oxygen_bond_angstrom": 1.406, "share_of_its_oxygens_on_Si": 0.11, "share_of_its_oxygens_on_Hf": 0.68}, "Sn": {"effective_coordination_number": 4.65, "oxygen_bond_angstrom": 1.991, "share_of_its_oxygens_on_Si": 0.3, "share_of_its_oxygens_on_Hf": 0.5}}, "Si_O_Si_bridges": 45, "oxygens_on_one_Si": 6, "O_O_bonds": 0}, "structure_from_the_learned_potentials": {"cell_angstrom": [10.5, 10.5, 29.0], "elements": "O O O O O Si Si O Si Si Si Si O O O O O O Si O O O Si O Si Si O Si Si O O O O O O Si O O O O Si O O O O Si Si Si O O O Si Si Si O O O O O O O Si O O O Si O O Si Si O O Hf Hf O Hf Hf O Hf O O O O O Hf O O O O Hf O O Hf Hf Hf Hf Hf O Hf O O Hf Hf O O O O O O O O Hf O O Hf O Hf O O O O O Hf O O Hf O O O O O Hf O O O O Hf O Hf O O O Hf O O O O B O O O O B B O Sn B O O O B O Sn O B", "tags": "111000101010110100111100010011000101110011101011010100111101110001110000212121122211121111122121111122212111222222222221211111122122211121121222111111111111111111111", "positions_angstrom": [[6.965, 0.68, 9.383], [1.219, 7.876, 9.739], [10.393, 8.748, 12.157], [3.056, 2.138, 5.386], [9.836, 2.84, 7.679], [6.588, 8.017, 8.635], [9.749, 7.28, 12.385], [6.633, 6.939, 7.431], [2.763, 8.235, 9.422], [5.746, 5.693, 6.943], [5.177, 4.444, 12.988], [9.728, 3.36, 6.124], [8.94, 10.104, 10.592], [8.948, 6.263, 16.751], [7.892, 8.933, 8.481], [2.64, 0.928, 11.129], [4.562, 0.267, 6.553], [6.863, 2.815, 7.619], [6.601, 7.084, 11.832], [7.59, 1.936, 11.551], [5.981, 3.087, 12.707], [6.579, 7.356, 10.18], [1.737, 2.535, 6.219], [1.404, 1.349, 7.296], [3.181, 6.99, 6.799], [0.781, 6.335, 10.047], [0.522, 5.616, 8.628], [4.098, 9.515, 7.42], [9.644, 10.154, 12.014], [5.818, 2.019, 15.66], [2.936, 9.624, 8.571], [5.341, 8.984, 8.309], [10.031, 4.957, 6.249], [0.189, 0.898, 12.17], [1.696, 6.51, 6.398], [1.228, 1.696, 11.202], [3.591, 8.254, 10.788], [2.846, 7.343, 13.175], [3.284, 7.019, 8.433], [5.412, 4.876, 8.304], [3.803, 0.723, 12.248], [0.549, 1.735, 9.756], [6.136, 5.616, 12.395], [1.871, 3.975, 6.988], [3.87, 4.398, 12.054], [6.883, 3.196, 6.024], [1.729, 6.51, 14.052], [2.268, 4.521, 12.039], [3.531, 8.483, 6.297], [1.84, 4.983, 13.521], [0.426, 2.668, 5.264], [3.873, 8.309, 12.38], [5.512, 3.273, 8.419], [0.095, 1.511, 8.251], [10.014, 6.363, 11.056], [8.11, 7.322, 12.46], [1.958, 5.57, 10.846], [0.14, 6.84, 13.7], [6.562, 4.777, 5.894], [1.436, 3.185, 11.729], [8.634, 10.336, 13.254], [8.316, 10.317, 9.145], [9.449, 0.382, 8.153], [4.343, 6.039, 6.219], [8.344, 2.953, 5.416], [6.317, 1.515, 10.606], [5.575, 2.796, 9.939], [5.471, 8.037, 12.516], [0.892, 5.282, 7.089], [4.426, 1.811, 6.177], [4.299, 2.592, 7.6], [5.72, 2.302, 5.329], [7.377, 1.824, 23.306], [0.413, 8.225, 19.578], [2.124, 0.681, 23.726], [0.434, 2.908, 19.655], [3.877, 1.831, 23.306], [2.112, 1.895, 19.155], [2.223, 0.16, 17.832], [2.121, 5.934, 23.734], [0.374, 3.084, 21.727], [9.124, 8.374, 23.675], [8.595, 0.526, 16.082], [9.144, 9.473, 20.019], [5.454, 0.784, 17.357], [5.629, 0.681, 23.729], [5.863, 9.268, 20.07], [5.271, 4.764, 19.756], [0.395, 9.493, 18.024], [7.433, 2.547, 19.573], [9.443, 1.656, 19.262], [0.372, 5.61, 21.919], [3.872, 7.084, 23.304], [3.973, 8.806, 19.566], [9.125, 9.742, 22.197], [8.826, 5.351, 18.487], [7.548, 8.181, 19.636], [4.537, 6.97, 19.069], [6.063, 4.056, 16.336], [2.751, 4.798, 18.036], [9.122, 5.932, 23.736], [0.374, 1.827, 23.307], [5.626, 9.746, 22.201], [0.638, 1.302, 16.961], [5.624, 5.937, 23.733], [0.334, 4.547, 18.433], [8.09, 2.848, 13.719], [2.988, 8.606, 17.73], [7.377, 0.359, 21.908], [5.624, 3.123, 23.681], [9.125, 3.119, 23.689], [2.124, 9.748, 22.197], [2.121, 8.376, 23.669], [0.373, 8.336, 21.716], [7.375, 7.082, 23.306], [0.373, 0.363, 21.911], [9.124, 4.492, 22.214], [7.384, 3.082, 21.727], [5.62, 8.377, 23.675], [2.065, 9.441, 20.088], [3.875, 8.336, 21.717], [7.961, 8.862, 17.735], [3.211, 6.612, 17.311], [4.586, 2.89, 17.506], [5.533, 2.176, 19.844], [9.179, 0.163, 17.874], [1.565, 6.616, 18.903], [7.379, 8.331, 21.719], [3.873, 5.609, 21.92], [0.259, 2.234, 14.768], [3.878, 0.362, 21.913], [5.624, 4.497, 22.211], [2.126, 3.122, 23.681], [7.24, 0.92, 18.346], [8.995, 4.053, 20.126], [7.287, 5.286, 15.422], [0.372, 7.084, 23.303], [5.152, 5.595, 17.357], [3.896, 3.239, 19.355], [9.123, 0.676, 23.727], [9.307, 6.939, 19.633], [7.376, 5.608, 21.92], [2.121, 4.495, 22.21], [3.876, 3.084, 21.724], [5.223, 0.69, 11.456], [7.172, 7.611, 15.83], [4.091, 0.179, 18.74], [5.489, 5.877, 18.841], [7.462, 3.796, 17.936], [2.088, 2.967, 15.977], [3.586, 1.847, 13.369], [4.757, 4.298, 14.614], [7.027, 8.665, 16.673], [1.644, 5.151, 18.867], [3.473, 0.621, 16.315], [3.792, 2.339, 15.237], [7.256, 2.648, 12.678], [2.012, 4.386, 20.129], [3.603, 9.788, 12.955], [6.904, 6.355, 18.944], [0.981, 2.172, 15.912], [2.2, 6.64, 15.6], [9.088, 1.332, 14.411], [5.961, 9.486, 16.642], [7.84, 6.404, 15.965]]}, "structure_after_r2SCAN": {"cell_angstrom": [10.5, 10.5, 29.0], "elements": "O O O O O Si Si O Si Si Si Si O O O O O O Si O O O Si O Si Si O Si Si O O O O O O Si O O O O Si O O O O Si Si Si O O O Si Si Si O O O O O O O Si O O O Si O O Si Si O O Hf Hf O Hf Hf O Hf O O O O O Hf O O O O Hf O O Hf Hf Hf Hf Hf O Hf O O Hf Hf O O O O O O O O Hf O O Hf O Hf O O O O O Hf O O Hf O O O O O Hf O O O O Hf O Hf O O O Hf O O O O B O O O O B B O Sn B O O O B O Sn O B", "tags": "111000101010110100111100010011000101110011101011010100111101110001110000212121122211121111122121111122212111222222222221211111122122211121121222111111111111111111111", "positions_angstrom": [[6.984, 0.673, 9.395], [1.233, 7.896, 9.742], [10.438, 8.775, 12.172], [3.056, 2.138, 5.386], [9.836, 2.84, 7.679], [6.588, 8.017, 8.635], [9.775, 7.308, 12.361], [6.633, 6.939, 7.431], [2.778, 8.242, 9.416], [5.746, 5.693, 6.943], [5.247, 4.523, 12.846], [9.728, 3.36, 6.124], [8.981, 10.098, 10.586], [9.007, 6.677, 16.5], [7.892, 8.933, 8.481], [2.736, 0.998, 11.134], [4.562, 0.267, 6.553], [6.863, 2.815, 7.619], [6.639, 7.161, 11.8], [7.674, 2.052, 11.46], [6.112, 3.184, 12.715], [6.595, 7.404, 10.17], [1.737, 2.535, 6.219], [1.404, 1.349, 7.296], [3.181, 6.99, 6.799], [0.792, 6.355, 10.029], [0.522, 5.616, 8.628], [4.098, 9.515, 7.42], [9.693, 10.177, 11.999], [5.982, 2.371, 15.59], [2.936, 9.624, 8.571], [5.341, 8.984, 8.309], [10.031, 4.957, 6.249], [0.26, 0.924, 12.154], [1.696, 6.51, 6.398], [1.306, 1.728, 11.175], [3.642, 8.318, 10.756], [2.846, 7.418, 13.077], [3.284, 7.019, 8.433], [5.412, 4.876, 8.304], [3.889, 0.802, 12.276], [0.593, 1.725, 9.747], [6.203, 5.662, 12.233], [1.871, 3.975, 6.988], [3.934, 4.393, 11.93], [6.883, 3.196, 6.024], [1.774, 6.571, 13.977], [2.332, 4.55, 11.985], [3.531, 8.483, 6.297], [1.962, 5.039, 13.477], [0.426, 2.668, 5.264], [3.91, 8.385, 12.345], [5.512, 3.273, 8.419], [0.095, 1.511, 8.251], [10.022, 6.394, 11.032], [8.14, 7.409, 12.437], [1.984, 5.608, 10.818], [0.17, 6.824, 13.651], [6.562, 4.777, 5.894], [1.47, 3.226, 11.698], [8.709, 10.46, 13.241], [8.327, 10.308, 9.146], [9.449, 0.382, 8.153], [4.343, 6.039, 6.219], [8.344, 2.953, 5.416], [6.37, 1.55, 10.601], [5.58, 2.8, 9.94], [5.496, 8.066, 12.52], [0.892, 5.282, 7.089], [4.426, 1.811, 6.177], [4.299, 2.592, 7.6], [5.72, 2.302, 5.329], [7.532, 2.25, 23.086], [0.568, 8.626, 19.362], [2.279, 1.106, 23.506], [0.585, 3.32, 19.413], [4.031, 2.257, 23.086], [2.298, 2.326, 19.028], [2.364, 0.543, 17.73], [2.276, 6.36, 23.514], [0.529, 3.51, 21.507], [9.279, 8.8, 23.455], [8.734, 0.994, 15.928], [9.311, 9.881, 19.816], [5.623, 1.244, 17.353], [5.784, 1.106, 23.509], [6.02, 9.671, 19.847], [5.485, 5.144, 19.596], [0.552, 9.874, 17.808], [7.612, 2.983, 19.373], [9.578, 2.069, 19.169], [0.527, 6.035, 21.699], [4.027, 7.51, 23.083], [4.134, 9.166, 19.366], [9.28, 10.168, 21.977], [8.985, 5.777, 18.235], [7.712, 8.61, 19.409], [4.697, 7.325, 18.917], [6.215, 4.424, 16.149], [2.917, 5.187, 17.876], [9.277, 6.358, 23.516], [0.528, 2.253, 23.086], [5.78, 10.171, 21.981], [0.707, 1.795, 16.962], [5.779, 6.362, 23.513], [0.49, 4.971, 18.196], [8.326, 3.074, 13.522], [3.151, 8.97, 17.54], [7.532, 0.785, 21.688], [5.778, 3.548, 23.461], [9.28, 3.545, 23.469], [2.278, 10.174, 21.977], [2.276, 8.801, 23.449], [0.528, 8.761, 21.496], [7.53, 7.507, 23.086], [0.528, 0.788, 21.691], [9.279, 4.917, 21.994], [7.538, 3.508, 21.507], [5.775, 8.802, 23.455], [2.212, 9.85, 19.869], [4.03, 8.762, 21.497], [8.159, 9.28, 17.519], [3.379, 6.991, 17.128], [4.637, 3.324, 17.276], [5.678, 2.545, 19.442], [9.361, 0.605, 17.691], [1.729, 7.022, 18.701], [7.534, 8.757, 21.499], [4.028, 6.034, 21.7], [0.527, 2.367, 14.609], [4.032, 0.788, 21.693], [5.779, 4.922, 21.991], [2.281, 3.547, 23.461], [7.46, 1.318, 18.208], [9.148, 4.501, 19.903], [7.31, 5.737, 15.188], [0.527, 7.509, 23.083], [5.323, 5.968, 17.196], [4.006, 3.692, 19.136], [9.278, 1.101, 23.507], [9.466, 7.356, 19.385], [7.531, 6.034, 21.7], [2.276, 4.92, 21.99], [4.031, 3.51, 21.504], [5.327, 0.736, 11.518], [7.227, 8.07, 15.649], [4.202, 0.547, 18.628], [5.671, 6.269, 18.664], [7.636, 4.195, 17.703], [2.21, 3.319, 15.887], [3.69, 1.952, 13.368], [4.814, 4.539, 14.465], [7.152, 9.116, 16.524], [1.784, 5.564, 18.663], [3.579, 0.986, 16.234], [3.925, 2.667, 15.166], [7.402, 2.804, 12.575], [2.127, 4.82, 19.932], [3.658, 9.855, 12.951], [7.069, 6.769, 18.749], [1.124, 2.513, 15.814], [2.256, 6.814, 15.504], [9.332, 1.547, 14.187], [6.08, 9.927, 16.611], [7.881, 6.849, 15.74]]}, "run_times": ["melt and quench of 2 cells with the learned potential PET-MAD, 64 runs (165 atoms): 3,891 to 7,274 s each on 4 vCPUs (AMD EPYC).", "r²SCAN relaxation, 127 runs (165 atoms): 132 to 909 s each on 16 vCPUs (AMD EPYC, Intel Xeon).", "HSE06 single point, 4 runs (165 atoms): 714 to 772 s each on 16 vCPUs (Intel Xeon)."]}